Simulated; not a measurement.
{"formula": "Y2ZnS4", "space_group": "Pnma", "property": "point defect", "of": {"defect": "Zn vacancy"}, "method": {"name": "r²SCAN supercell at one k-point, searched from several starting structures in PBEsol, corrected for its size, and set against HSE06's band edges", "program": "VASP 6.6.1, with our DFT code for the band edges and the permittivity, and pydefect 0.10.1 for the correction", "known_error": "This sort of defect wasn't checked systematically, but donors' levels deeper than 0.1 eV were 0.4 eV from measured ones on average, and anion vacancies' 0.6 eV, and localised holes were up to 0.8 eV too deep; formation energies were 0.5 eV off for Schottky and Frenkel pairs, nearly all in halides, and a like calculation of neutral oxygen vacancies was 0.8 eV off."}, "notes": ["Charges from +4 to −2 were calculated, in a supercell of 56 atoms whose images lie 10.1 Å apart. There, at one mean-value k-point, away from Γ, VASP relaxed 51 defect structures with PBEsol, and then, with r²SCAN, the best at each charge that the defect held. A relaxation stops, often at its first step in the second functional, once it is predicted to gain under 4 meV more in the first or 8 meV in the second, and that gain is counted. One that runs out of steps may have up to 50 meV left. The size correction (after Kumagai and Oba) uses a static permittivity of 11.8 to 14.0 by axis.", "The remaining notes are on the crystal's structure and ground state.", "The gap in r²SCAN is typically 20 to 30% too narrow, by our tests."], "caution": "Some of these results are doubtful; see the notes after them.", "values": {"host_band_gap_eV": 3.38, "stable_charges": [4, 3, 2, -1, -2], "transition_levels": [{"charges": "+4/+3", "above_valence_band_eV": 0.11, "below_conduction_band_eV": 3.27}, {"charges": "+3/+2", "above_valence_band_eV": 0.14, "below_conduction_band_eV": 3.24}, {"charges": "+2/-1", "above_valence_band_eV": 0.75, "below_conduction_band_eV": 2.63}, {"charges": "-1/-2", "above_valence_band_eV": 1.1, "below_conduction_band_eV": 2.28, "kind": "hole localised at the defect"}], "formation_energy_with_fermi_level_at_valence_band_top_eV": {"+4": 0.52, "+3": 0.63, "+2": 0.77, "+1": 1.78, "0": 2.38, "-1": 3.02, "-2": 4.12}, "formation_energy_with_fermi_level_in_mid_gap_eV": 0.74, "growth_for_these_energies": {"favours_the_defect": "most", "chemical_potentials_from_elements_at_0_K_eV": {"Zn": -1.96}, "in_equilibrium_with": ["the phases into which the crystal would decompose, in its place", "elemental S", "solid ZnS from the Materials Project"]}, "opposite_growth": {"chemical_potentials_from_elements_at_0_K_eV": {"Zn": 0.0}, "in_equilibrium_with": ["the phases into which the crystal would decompose, in its place", "elemental Zn"], "adds_to_formation_energy_eV": 1.96}, "unpaired_electrons": {"+4": 0, "+3": 1, "+2": 0, "-1": 1, "-2": 0}, "capture_of_a_carrier": {"charge_before": -1, "captures": "electron", "zero_phonon_line_eV": 2.28, "relaxation_energy_eV": 0.62, "mean_phonon_energy_meV": 25, "huang_rhys_factor": 25.0, "classical_barrier_to_nonradiative_capture_eV": 1.12, "emission_peak_if_radiative_eV": 1.66, "emission_width_at_300_K_eV": 0.44}}, "structure": {"cell": {"a": 13.518, "b": 7.892, "c": 6.306}, "sites": [["Y", "4a", 0, 0, 0], ["Y", "4c", 0.2336, 0.25, 0.4947], ["Zn", "4c", 0.4081, 0.25, 0.912], ["S", "4c", 0.0687, 0.25, 0.7414], ["S", "4c", 0.4096, 0.25, 0.2738], ["S", "8d", 0.1679, 0.5158, 0.2463]], "relaxed_in": "r²SCAN", "starting_structure": "a calculated one from the Materials Project"}, "ground_state": {"method": "r²SCAN", "program": "our DFT code", "energy_above_hull_meV_per_atom": 17, "magnetic_order": "none"}, "notes_on_the_results": {"notes": ["Aligned by the mean electrostatic potential, HSE06's valence-band top lies 0.39 eV below r²SCAN's, and its conduction-band bottom 0.21 eV above r²SCAN's, whose gap is 2.78 eV with the supercell's settings. Unless it is said below, a deep level stays put while those edges move, so its depth changes by that edge's shift.", "The level (+2/−1) takes more than one electron at once (negative U), and there the charge +1 lies 0.26 eV higher and 0 lies 0.11 eV higher. At the level (−1/−2) the hole is localised on a single S (one with 3 Y neighbours). Its energy is taken from the orbital that it empties, in the distorted cell with that orbital filled, since r²SCAN would spread it out, and moves with the valence-band top from r²SCAN to HSE06.", "At a charge of −2, its 4 nearest S (at first 2.28 to 2.38 Å away) move about 0.1 Å outwards. At a charge of +2, one S atom nearby moves 2.4 Å, into the empty site, and then has 2 S at 2.08 Å. At a charge of +3, with one unpaired electron and 68% of the atoms' spin on two S, one S atom nearby moves 2.3 Å, into the empty site, and then has 2 S at 2.08 Å. At a charge of +4, one S atom nearby moves 2.2 Å, into the empty site, and then has 2 S at 2.04 to 2.07 Å, while one other S atom moves 1.9 Å towards the site, and 4 atoms have between them formed 3 S–S bonds of 2.04 to 2.08 Å. At a charge of −1 the defect has the localised hole. 70% of its orbital is on one S. The S's 3 bonds to Y, of 2.64 to 2.69 Å, lengthen by between 0.14 and 0.17 Å.", "At a charge of 0 it or the atoms near it can rearrange, but the best such structure that was found misses being stable by 0.11 eV where it comes nearest: its 4 nearest S (at first 2.28 to 2.38 Å away) move by up to 0.4 Å outwards and 0.7 Å inwards, and two S have formed a bond of 2.10 Å.", "These energies put the crystal 17 meV per atom above its competing phases of other formulas, which is within the functional's error, so it is taken as level with them, which narrows the chemical potentials' range or fixes them.", "At a charge of −1 the defect can capture an electron from the conduction-band bottom, which frees 2.28 eV. The atoms then move, by 3.2 amu^½ Å in mass-weighted distance, and give 0.62 eV to phonons, so the emission peaks at 1.66 eV. Of that relaxation, 0.18 eV is the correction for the cell's size, mostly for the ions' polarisation beyond it. The motion and its forces are only those within the cell. By the forces that set off that motion, the phonons' mean energy is 25 meV, and so the Huang–Rhys factor is 25. That makes the band 0.29 eV wide at half its height in the cold, and 0.44 eV at 300 K. The two states' parabolas cross 1.1 eV up, which is the classical barrier to capture without light. Any error in HSE06's gap passes into these energies. Stiff modes rule the phonons' mean energy, so the Huang–Rhys factor is a lower bound. In our tests in GaN, this method's emission peaks were 0.15 to 0.9 eV too low.", "At a charge of 0 or above, the vacancy's holes can bond the anions around it in many ways. So further starting structures brought those anions together, or moved one towards the empty site. The most promising new structures, if any, were also relaxed in r²SCAN, and count where it finds them clearly lower. A still lower one isn't ruled out. That near the valence-band top, and at so high a charge, (+4/+3) and (+3/+2) may not lie in the gap at all, given the error of the correction for the cell's size.", "With the Fermi level less than 1.32 eV below the conduction-band bottom its energy is below zero, so it would form until it had pushed the Fermi level back.", "The size correction reaches 1.8 eV, so the energy at a charge of +4 is less sure. The level (+4/+3) lies inside r²SCAN's own valence band, and would leave the gap if it moved with that edge to HSE06's. The level (+3/+2) lies inside r²SCAN's own valence band, and would leave the gap if it moved with that edge to HSE06's. The charge +3 is stable by only 0.01 eV, which is within this method's error, so it may not be stable at all. Only the nearest neighbours are listed, so longer bonds may be left out. HSE06 often makes so wide a gap too narrow, by a few tenths of an eV or, in the widest, by over 2 eV, so levels may lie further from one edge or both than is given, and one just inside the true gap may be missed. The edges' error also passes into the formation energies of charged states, and of those with a shallow or localised carrier.", "The remaining notes are on the crystal's structure and ground state.", "Learned potentials relaxed some other structures of this formula and put them higher, and DFT didn't calculate them, so one may still be lower."]}, "run_times": {"this_property": ["Our DFT code, r²SCAN single point (28 atoms, 18 k-points): 12 s on 4 vCPUs (AMD EPYC 9R45).", "Our DFT code, HSE06 single point (28 atoms, 18 k-points): 1.9 min on 32 vCPUs (AMD EPYC).", "Our DFT code, r²SCAN single point with band energies (28 atoms, 32 k-points, bands at 4 k-points): 35 s on 4 vCPUs (Intel Xeon 6975P-C).", "Our DFT code, r²SCAN DFPT Γ-point phonons, permittivity and Born charges with their ground state (28 atoms, 24 k-points, further k-points of its own for the field's response): 6.5 min on 16 vCPUs (AMD EPYC).", "pydefect, finite-size charge corrections, 53 runs: 2 to 6 s each on 4 vCPUs, summing to 2.0 min.", "Its runs, timed or not, include those on the perfect crystal, and any on an element, but not those behind its hull of competing phases."]}}